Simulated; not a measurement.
{"formula": "SnAs2Se4", "space_group": "R-3m", "property": "band gap under pressure", "method": {"name": "r²SCAN+rVV10, from cells of slightly less and more volume with the shape and atoms relaxed, at 0 K", "program": "dft", "known_error": "In our tests of r²SCAN on nine mostly stiff crystals without moments, the gap's dE/d ln V was on average 1.0 eV from the measured one and its dE/dP 7 meV per GPa, though a soft crystal's error per GPa can be many times that."}, "notes": ["Its molecules, chains or layers are only weakly bound to one another, so the modulus, and any slope per GPa, is rough.", "The slopes leave out spin–orbit coupling, which can change them."], "caution": "The crystal's structure or ground state is in some doubt; see the notes after the results.", "structure": {"cell": {"a": 3.888, "c": 38.449}, "sites": [["Sn", "3a", 0, 0, 0], ["As", "6c", 0, 0, 0.4272], ["Se", "6c", 0, 0, 0.1298], ["Se", "6c", 0, 0, 0.2848]], "relaxed_in": "r²SCAN+rVV10", "starting_structure": "a guess, made by putting other elements into a structure that a learned potential had relaxed, and scaling its cell"}, "values": {"gap_slope_with_pressure_meV_per_GPa": -74.9, "gap_slope_with_log_volume_eV": 2.81, "least_direct_gap_slope_with_log_volume_eV": 5.71, "hydrostatic_bulk_modulus_GPa": 37.6}, "ground_state": {"method": "r²SCAN+rVV10", "program": "dft", "energy_above_hull_meV_per_atom": 80, "band_gap_eV": 0.39, "band_gap_with_spin_orbit_eV": 0.35, "magnetic_order": "none"}, "notes_on_the_results": {"notes": ["With 1% less and more volume (steps of 0.01 in ln V), and the shape and atoms relaxed, the pressure changes by +0.40 and −0.35 GPa, which is a bulk modulus of 37.6 GPa. Each 1% of volume changes a by 0.15% and c by 0.70%.", "The r²SCAN+rVV10 gap changes by −29 meV when squeezed and by +27 meV when stretched, so dE/d ln V is 2.81 eV and dE/dP is −74.9 meV per GPa.", "The least direct gap changes by −58 meV when squeezed and by +56 meV when stretched, so its dE/d ln V is 5.71 eV and its dE/dP is −152.0 meV per GPa.", "The remaining notes are on the crystal's structure and ground state.", "In r²SCAN+rVV10, a gap as narrow as this crystal's is often half the real one, or less."]}, "run_times": {"this_property": ["r²SCAN+rVV10 relaxation in a fixed cell, 5 runs (7 atoms, 256 k-points): from 4 s (1 step) to 13 s (5 steps) on 16 vCPUs, summing to 39 s.", "r²SCAN+rVV10 single point with band energies, 3 runs (7 atoms, 128 k-points, bands at 21 k-points): 13 to 25 s each on 4 vCPUs (Intel Xeon), summing to 51 s.", "Together these used 14 vCPU-minutes."]}}